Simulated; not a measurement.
{"formula": "TeS2", "space_group": "C2", "property": "lattice thermal conductivity", "of": {"temperature_K": 600}, "method": {"name": "the phonons' Boltzmann equation with three-phonon, four-phonon and isotope scattering, and wave-like tunnelling between branches, on forces from r²SCAN+rVV10", "program": "The DFT code, phono3py 4.13 and FourPhonon 1.3, with our own scripts for the force constants", "known_error": "In our tests near 300 K, some in PBEsol, crystals that were too anharmonic for this method or had imaginary modes came out at 0.3 to 4 times the measured value."}, "notes": ["Te and S are ordered here on sites with like surroundings, over which a real sample may mix them at random. The conductivity is the ordered model's. Scattering by disorder is left out, so the disordered alloy's may be several times lower, above all where it mixes unlike masses.", "Wavevectors q are in the reciprocal axes of the conventional cell.", "The values leave out spin–orbit coupling.", "The remaining notes are on the crystal's structure and ground state.", "The gap in r²SCAN+rVV10 is typically 20 to 30% too narrow, by our tests."], "caution": "Some of these results are doubtful; see the notes after them.", "structure": {"cell": {"a": 7.885, "b": 4.171, "c": 4.919, "beta": 89.94}, "sites": [["Te", "2a", 0, 0, 0], ["S", "4c", 0.097, 0.6262, 0.6438]], "relaxed_in": "r²SCAN+rVV10", "starting_structure": "a guess, made by putting other elements into another crystal's structure, and relaxing or resizing it with learned potentials"}, "values": {"conductivity_W_per_m_K": null}, "ground_state": {"method": "r²SCAN+rVV10", "program": "dft", "energy_above_hull_meV_per_atom": 52, "magnetic_order": "none"}, "notes_on_the_results": {"notes": ["The conductivity isn't settled, since at 600 K the calculated widths of its phonons are on average 8.1% of their frequencies, and we trust this perturbation theory only up to 8%. Without four-phonon scattering, whose calculated rates are unsure once they are so high, the mean width would be 4.0%. The fitted force constants give no imaginary phonon.", "The solution itself came to 1.17 W/(m K), as a mean over directions. That and the figures below may be far off, and count as no values. In our tests, crystals that were too anharmonic mostly came out at 0.4 to 0.9 times their measured conductivities, but CuI at 4 times. The force constants were fitted to the forces in 252 randomly displaced supercells, with Born charges found by perturbation theory with r²SCAN.", "By direction, the solution came to 0.49 W/(m K) along a, 0.94 along b and 2.08 along c. The lowest isn't settled, since much of it is tunnelling between modes, which this method overestimates across weakly bound layers or chains.", "The heat capacity is 1.50 MJ/(m³ K). In displacements as large as classical thermal motion's, the cubic forces are 28% of the harmonic ones. The strongest bonds set that figure, which says little of a loosely held atom. Over all the modes, most of which carry little heat, the phonons' widths are on average 8.1% of their frequencies, and would be 4.0% without four-phonon scattering. Four-phonon collisions make 18% of the scattering of those that carry the heat.", "Half of the heat is carried by phonons below 41 cm⁻¹, and nine tenths below 103, in a spectrum that reaches 413 and whose widest gap runs from 316 to 405. Half is carried by free paths of over 6.6 nm, in modes that hold 2.4% of the heat capacity. Half is carried by phonons that are faster than 1.9 km/s, and half by those that live longer than 3.2 ps. These medians follow whichever modes still carry the heat, so more scattering can raise them.", "By frequency, in steps of 20 cm⁻¹ from zero, the shares of the heat are 17, 31, 28, 10, 4, 3, 0, 2 and 3%, with 3% above 180. By branch, counted from the lowest at each wavevector, the first 6 carry 26, 27, 36, 4, 5 and 1%, and the other 3 together 2%.", "These are the 8 modes with the largest shares of the heat on this mesh of 5,130 wavevectors, each with its number of equivalent wavevectors, its frequency, speed and lifetime, and their joint share: branch 3 at q = (0, 0, 1/15), ×2, 21 cm⁻¹, 4.5 km/s, 47 ps, 3.5%; branch 1 at q = (1/9, 1/19, 0), ×4, 8 cm⁻¹, 2.8 km/s, 36 ps, 1.8%; branch 3 at q = (0, 1/19, 1/15), ×4, 26 cm⁻¹, 4.2 km/s, 11 ps, 1.2%; branch 3 at q = (1/9, 1/19, 1/15), ×4, 27 cm⁻¹, 4.1 km/s, 11 ps, 1.1%; branch 3 at q = (0, 1/19, 0), ×2, 13 cm⁻¹, 3.1 km/s, 29 ps, 0.9%; branch 3 at q = (1/9, 0, −1/15), ×2, 22 cm⁻¹, 4.0 km/s, 18 ps, 0.9%; branch 2 at q = (1/9, 1/19, 0), ×4, 12 cm⁻¹, 2.8 km/s, 19 ps, 0.9%; branch 3 at q = (1/9, 1/19, 0), ×4, 18 cm⁻¹, 3.6 km/s, 11 ps, 0.9%. The modes nearest Γ also stand for the longer waves that the mesh misses, so their shares, and those of the lowest frequencies, depend on the mesh. The four-phonon rates are sampled at random, so the lifetime and share of a mode that is scattered mostly that way can be far off.", "It would be 24% higher without four-phonon scattering, the same with one isotope of each element, and 3% lower by relaxation times, which treat every collision as resisting the flow. Tunnelling between modes gives 11% of it, or 0.13 W/(m K), which is left out of the shares of the heat above. Our own correction for the longest sound waves, which phono3py's mesh samples poorly, gives 7% of the conductivity. In grains of 100 nm, whose walls scatter every phonon, it is 1.02 W/(m K), or 87% as much. Of the heat in those grains, tunnelling aside, half is carried below 44 cm⁻¹ and nine tenths below 110, and the lowest three branches carry 87%. Tunnelling isn't calculated again for the mean values without four-phonon scattering, with one isotope of each element and in grains, but is held at 0.13 W/(m K).", "By the fitted force constants, the lowest optical mode at Γ is 128 cm⁻¹, moving the atoms mostly along a, with 71% of its kinetic energy on S and 29% on Te; and the lowest mode of the waves that double the cell, at q = (1/2, 1/2, 1/2), is 39 cm⁻¹, with 61% of its kinetic energy on Te and 39% on S. Under 40 cm⁻¹ the fit can be off by tens of cm⁻¹, and can hide a weak instability.", "At 600 K its phonons are strongly damped. Heat then also shifts their frequencies, which is left out, and can change the value by a third or more.", "A separate calculation of its harmonic spectrum, by frozen waves, found no imaginary mode at its own wavevectors."]}, "run_times": {"this_property": ["Drawing of randomly displaced supercells: 2 s on 4 vCPUs (AMD EPYC).", "r²SCAN+rVV10 single point, 102 runs: from 7 s (30 atoms, 2×2×2 k-mesh) to 20 s (27 atoms, 16 k-points) on 16 vCPUs, summing to 17 min.", "r²SCAN+rVV10 single point, 154 runs: from 8 s (18 atoms, 16 k-points) to 23 s (24 atoms, 12 k-points) on 4 vCPUs (AMD EPYC), summing to 33 min.", "r²SCAN DFPT permittivity and Born charges with their ground state (3 atoms, 200 k-points, 900-point k-mesh for the density and further k-points of its own for the field's response): 61 s on 4 vCPUs (AMD EPYC).", "phono3py and FourPhonon, phonon Boltzmann transport with three-phonon scattering and randomly sampled four-phonon processes, after a fit of force constants to given forces (3 atoms, 5,130 three-phonon q-points): 8.4 min on 16 vCPUs (AMD EPYC).", "Together these used 9.1 vCPU-hours."]}}